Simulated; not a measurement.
{"subject": "Segregation of Zn in place of Cu to the (211) twin boundary of CuAl2 (θ phase)", "series": ["Guests in place of Cu at the (211) twin boundary of CuAl2 (θ phase), in which the guest changes", "Zn in place of Cu at the grain boundaries of CuAl2 (θ phase), in which the boundary changes"], "method": "Plane-wave PAW r²SCAN, at a cutoff of 450 eV, with no spin–orbit coupling, zero-point energy or entropy. The periodic cell has 144 sites and one guest for every 0.74 nm² of the boundary, 8.4 Å from its images. Its size is fixed, and its second boundary, whose atoms are held, is 14.1 Å away. The learned potential PET-MAD proposed forms at the boundary from 43 starts. r²SCAN relaxed 6 of those forms, mostly the likeliest to be lowest. The perfect crystal, in a cell of 96 sites, was searched likewise. Throughout, the perfect crystal included, the guest replaces one Cu atom. It may prefer another sort of site, which isn't compared here. A guest beside a vacancy wasn't tried, and a large one may lie lower there. Relaxations ran to 0.015 eV/Å, looser than the program's default, on 5 k-points with a Gaussian smearing of 0.25 eV. Each energy is a single point on 27 k-points, at a smearing of 0.15 eV, with a search for lower electronic states, extrapolated to no smearing. In those the program solves a few k-points and interpolates to the rest, which isn't its default, and the search's trials take a coarser mesh. The other cells' meshes are about as dense. The other methods are such single points on r²SCAN's lowest structures, scaled to their own volume of CuAl2: PBEsol (360 eV, lengths × 1.0011) and RPBE (360 eV, lengths × 1.0199). Neighbours are an element's atoms up to 1.25 times as far as its nearest. A segregation energy is a form's energy less that of the guest's lowest form in the perfect crystal, so a negative one means that the boundary binds it. Whether the guest would dissolve or precipitate isn't tested.", "known_errors": "In our tests on 6 cases in conducting compounds, twice the area moved the lowest segregation energy by 0.03 eV on average (3% of the mean size, and at most 0.05 eV), and the change in the work of separation by 0.02 eV on average (2% of the mean size, and at most 0.03 eV). Harder searches on other potentials found a form over 0.05 eV lower, in the bulk or at the boundary, in 1 of 20 random cases, and on the faces in 1 of 20. The wider cells were of NiAl, RuAl and TiN, the searches were in those, ZrN and TaN, and neither had a silicide or an antisite.", "lab_check": "Too few measurements could be compared to pass or fail our segregation energies in conducting compounds. Against the only one, a loosely measured free energy in NiAl, r²SCAN bound the guest too strongly, by 438% of the measured size.", "clean_boundary": {"method": "r²SCAN", "crystal": "θ phase", "disorientation_deg": 68.16, "energy_J_m2": 0.283, "excess_volume_A": -0.0, "work_of_separation_J_m2": 2.2, "roomiest_hole_radius_A": 2.11, "roomiest_hole_radius_in_the_bulk_A": 1.85, "repeat_in_coincidence_cells": 1, "found_by": "A search of 873 trials on interatomic potentials, ranked by the learned PET-MAD, varied the grains' slide, the boundary's number of atoms and its repeat, at the crystal's composition. r²SCAN relaxed the lowest candidates, and this is the lowest of those that ended soundly, or the simplest that ties with it."}, "in_the_perfect_crystal": [{"form": "in place of Cu", "r²SCAN": {"site_without_the_guest": {"neighbours": "2 Cu at a mean 2.40 Å and 8 Al at a mean 2.56 Å", "Voronoi_volume_A3": 12.1}, "guest_to_neighbours_A": {"Cu": [2.39, 2.39], "Al": [2.62, 2.62, 2.62, 2.62, 2.62, 2.62, 2.62, 2.62]}, "guest_Voronoi_volume_A3": 12.9, "largest_move_of_the_host_A": 0.07, "guest_Bader_charge_e": -1.51}}], "at_the_boundary": [{"form": "in place of Cu, 0.7 Å from the plane", "such_places_per_nm2": 2.71, "r²SCAN": {"site_without_the_guest": {"neighbours": "3 Cu at a mean 2.42 Å and 8 Al at a mean 2.67 Å", "Voronoi_volume_A3": 12.7}, "guest_to_neighbours_A": {"Cu": [2.37, 2.42, 2.43], "Al": [2.6, 2.66, 2.67, 2.68, 2.69, 2.75, 2.89, 3.05, 3.21]}, "guest_Voronoi_volume_A3": 13.3, "largest_move_of_the_host_A": 0.12, "guest_Bader_charge_e": -0.76, "segregation_energy_eV": -0.19}}, {"form": "in place of Cu, 1.8 Å from the plane (the roomiest site)", "such_places_per_nm2": 2.71, "r²SCAN": {"site_without_the_guest": {"neighbours": "2 Cu at a mean 2.42 Å and 8 Al at a mean 2.58 Å", "Voronoi_volume_A3": 12.7}, "guest_to_neighbours_A": {"Cu": [2.36, 2.45], "Al": [2.55, 2.59, 2.62, 2.64, 2.65, 2.66, 2.69, 2.78]}, "guest_Voronoi_volume_A3": 13.4, "largest_move_of_the_host_A": 0.11, "guest_Bader_charge_e": -1.19, "segregation_energy_eV": 0.0}}, {"form": "in place of Cu, 0.5 Å from the plane", "such_places_per_nm2": 2.71, "r²SCAN": {"site_without_the_guest": {"neighbours": "2 Cu at a mean 2.49 Å and 8 Al at a mean 2.55 Å", "Voronoi_volume_A3": 12.4}, "guest_to_neighbours_A": {"Cu": [2.43, 2.52], "Al": [2.55, 2.57, 2.57, 2.6, 2.61, 2.63, 2.63, 2.88]}, "guest_Voronoi_volume_A3": 13.3, "largest_move_of_the_host_A": 0.17, "guest_Bader_charge_e": -1.55, "segregation_energy_eV": 0.03}}, {"form": "in place of Cu, 1.7 Å from the plane (the tightest site)", "such_places_per_nm2": 2.71, "r²SCAN": {"site_without_the_guest": {"neighbours": "3 Cu at a mean 2.48 Å and 7 Al at a mean 2.52 Å", "Voronoi_volume_A3": 11.9}, "guest_to_neighbours_A": {"Cu": [2.41, 2.46, 2.52], "Al": [2.54, 2.57, 2.57, 2.6, 2.6, 2.6, 2.71]}, "guest_Voronoi_volume_A3": 12.6, "largest_move_of_the_host_A": 0.12, "guest_Bader_charge_e": -1.43, "segregation_energy_eV": 0.03}}, {"form": "in place of Cu, 2.8 Å from the plane", "such_places_per_nm2": 2.71, "r²SCAN": {"site_without_the_guest": {"neighbours": "2 Cu at a mean 2.40 Å and 8 Al at a mean 2.55 Å", "Voronoi_volume_A3": 12.0}, "guest_to_neighbours_A": {"Cu": [2.35, 2.4], "Al": [2.52, 2.56, 2.61, 2.62, 2.63, 2.64, 2.65, 2.69]}, "guest_Voronoi_volume_A3": 12.7, "largest_move_of_the_host_A": 0.09, "guest_Bader_charge_e": -1.55, "segregation_energy_eV": 0.12}}, {"form": "in place of Cu, 3.1 Å from the plane", "such_places_per_nm2": 2.71, "r²SCAN": {"site_without_the_guest": {"neighbours": "2 Cu at a mean 2.44 Å and 8 Al at a mean 2.53 Å", "Voronoi_volume_A3": 11.9}, "guest_to_neighbours_A": {"Cu": [2.4, 2.44], "Al": [2.52, 2.54, 2.59, 2.6, 2.61, 2.62, 2.62, 2.67]}, "guest_Voronoi_volume_A3": 12.7, "largest_move_of_the_host_A": 0.09, "guest_Bader_charge_e": -1.73, "segregation_energy_eV": 0.18}}], "lowest_form": {"segregation_energy_eV": {"r²SCAN": -0.19, "PBEsol": -0.18, "RPBE": -0.17}, "agreement": "The methods agree on the sign. In r²SCAN, PBEsol and RPBE the boundary binds the guest. They span 0.02 eV, or 11% of the largest."}, "cohesion": {"method": "The cell is parted at the weakest cut that was found for the clean boundary (others may be as weak) by 13 Å of vacuum, with a dipole correction, and relaxed. The change in the work of separation is the guest's energy on the faces less that in its lowest form at the boundary (Rice and Wang's measure), so a positive one strengthens it and a negative one embrittles it. This is ideal brittle parting, with no plasticity, and it matters only as far as the guest gathers there. r²SCAN relaxed 3 of the potential's forms on the faces.", "lab_check": "Too few measurements could be compared to pass or fail our changes to cohesion in conducting compounds. r²SCAN had the right sign for 0 of 2 guests that mechanical tests find to strengthen NiAl's boundaries, or for 2 of 2 with the guest left where the cut finds it. No other compound was checked.", "with_the_guest_in_its_lowest_form_on_or_just_under_either_face": {"form": "in place of Cu, 0.3 Å beyond the outermost plane of a face that ends in Al and Cu", "r²SCAN": {"site_without_the_guest": {"neighbours": "5 Al at a mean 2.48 Å and 1 Cu at a mean 2.40 Å"}, "guest_to_neighbours_A": {"Cu": [2.44], "Al": [2.52, 2.56, 2.63, 2.64, 2.74]}, "largest_move_of_the_host_A": 0.09, "guest_Bader_charge_e": -0.94, "change_in_work_function_eV": -0.03, "segregation_energy_eV": -0.49}, "change_in_work_of_separation_eV_per_guest": {"r²SCAN": -0.3, "PBEsol": -0.29, "RPBE": -0.26}, "at_this_coverage": {"r²SCAN": {"J_m2": -0.07, "percent_of_the_clean_work": -3.0}}, "agreement": "The methods agree on the sign. In r²SCAN, PBEsol and RPBE it lowers the work of separation of the boundary. They span 0.04 eV, or 13% of the largest."}, "with_the_guest_left_where_that_cut_finds_it": "the same form"}, "structure": {"about": "The lowest form at the boundary, relaxed in r²SCAN, in Å, from the guest outwards. The boundary is normal to z.", "cell": [[6.84, -4.802, 0.0], [1.689, 9.603, 0.0], [0.0, 0.0, 28.107]], "atoms": "Zn 0.00 0.00 0.00; Cu 1.54 -1.37 1.17; Cu -1.58 1.45 -1.11; Cu -0.06 -0.16 -2.42; Al -2.36 0.28 1.06; Al 0.04 0.12 2.65; Al 2.41 0.99 0.62; Al -0.91 -2.36 0.87; Al -0.02 2.56 0.82; Al 2.25 -0.64 -1.44; Al 0.78 2.14 -1.78; Al -2.33 -0.92 -1.74; Al -0.04 -2.70 -1.73; Cu 1.44 -1.72 -3.47; Al 1.51 -3.82 0.66; Al -2.95 2.92 0.36; Al -1.56 1.37 -3.69; Al -3.80 -1.88 0.34; Al 0.69 -2.55 3.36; Cu -2.42 -3.34 -1.13; Cu -2.31 0.42 3.58; Al 3.02 -0.43 3.05; Al 1.55 2.25 3.35; Cu 2.40 3.41 1.16; Al -1.50 2.74 3.01; Al -2.36 -2.05 3.04; Al -1.48 3.90 -1.69; Al 1.46 0.77 -4.18; Al 3.77 1.54 -2.04; Al -0.91 -1.32 -4.46; Cu -0.81 -4.74 0.03; Cu 3.00 -2.91 2.40; Al 2.92 -3.31 -2.03; Cu 3.86 1.87 2.39; Cu -0.80 -1.05 4.76; Cu 2.29 3.10 -3.48; Cu 0.76 4.65 -2.42; Al -1.45 5.09 1.03; Al -0.80 -4.70 2.60; Al 1.54 -0.19 5.28; Al -2.40 -3.42 -3.70; Al -3.87 -0.83 -3.99; Al -0.81 1.43 5.40; Al -0.06 3.48 -4.46; Al 1.32 -5.45 -1.40; Al 0.61 -4.03 -4.18; Cu 0.05 3.76 4.74; Cu 3.79 1.64 -4.62; Cu -2.41 0.20 -5.83; Cu 2.95 -3.16 -4.62; Al -3.01 3.96 -3.98; Al 1.45 -1.63 -6.03; Al 2.17 -5.24 3.05; Al -0.07 1.05 -6.37; Cu 0.69 -2.52 5.91; Al 3.03 -2.85 4.96; Cu -1.46 5.21 3.58; Cu 1.54 2.28 5.90; Al -3.16 -0.73 5.70; Al -1.66 -3.38 5.40; Al 3.88 1.95 4.95; Cu -0.90 -1.28 -6.99; Al 2.30 3.18 -6.03; Al 0.70 -5.00 5.28; Al -2.31 4.07 5.69; Al -2.40 2.67 -6.43; Al 2.94 0.50 -6.76; Al -0.79 -0.97 7.31; Al -0.91 -3.75 -6.37; Al -3.24 -2.14 -6.43; Cu 3.04 0.81 7.07; Cu -0.05 3.52 -6.99; Cu -1.56 5.00 -5.82; Al 2.21 -1.52 7.69; Al -2.29 1.67 7.64; Al 0.70 1.16 8.04; Al 0.05 3.83 7.30; Al 2.09 -4.30 -6.76; Cu 2.20 -3.99 7.08; Cu 1.44 2.05 -8.16; Cu 0.60 -2.75 -8.16; Al -2.39 0.26 -8.37; Al 0.60 -0.28 -8.79; Al -0.15 -3.64 8.04; Al -3.14 -3.14 7.64; Cu -3.13 -0.67 8.25; Al 2.95 -1.90 -8.66; Al -0.90 2.38 -9.11; Cu -2.29 4.14 8.24; Al -1.74 -2.42 -9.11; Cu 2.94 0.57 -9.32; Cu -1.64 -2.11 9.45; Cu -0.80 2.70 9.45; Al -1.55 5.06 -8.37; Al 0.70 -1.23 9.89; Al 1.37 -6.32 7.69; Al 3.05 0.86 9.60; Al -0.24 -5.08 -8.79; Al -1.67 0.37 10.10; Cu 2.09 -4.23 -9.32; Al 2.21 -3.94 9.61; Al 1.54 3.57 9.89; Cu 0.71 1.25 10.59; Al 1.44 2.07 -10.71; Cu -3.24 -0.89 -10.48; Al -0.89 -0.03 -11.01; Al 0.59 -2.73 -10.71; Al 2.11 -6.70 -8.66; Cu -0.14 -3.55 10.59; Al -3.13 2.96 10.37; Al -3.97 -1.84 10.37; Al -0.83 5.17 10.09; Cu -2.39 3.91 -10.48; Al -3.19 1.58 -11.05; Al 2.10 -0.59 -11.46; Cu 2.23 -0.30 11.65; Cu -0.87 2.45 -11.66; Al -0.04 4.77 -11.01; Cu -1.72 -2.35 -11.66; Al -1.61 -1.97 12.03; Al -0.77 2.83 12.03; Al 1.35 -2.56 12.31; Al -0.02 0.18 12.67; Al 2.20 2.24 12.31; Al 1.25 -5.39 -11.46; Al -3.22 0.44 12.37; Cu 1.38 -5.10 11.65; Cu 0.59 0.90 -12.90; Al -2.35 6.39 -11.05; Al -3.24 -0.76 -13.02; Cu -0.26 -3.90 -12.90; Al -0.22 -1.46 -13.40; Al -0.87 -4.62 12.67; Cu -3.11 2.87 12.93; Al -2.37 5.24 12.37; Cu -3.96 -1.93 12.93; Al 3.02 1.79 -13.23; Al 2.18 -3.01 -13.23; Al 0.63 3.34 -13.40; Al -2.40 4.04 -13.02; Al -1.74 1.41 -13.70; Cu 2.11 -0.57 -14.01; Al -2.59 -3.39 -13.70; Cu 1.26 -5.37 -14.01"}, "run_times": ["relaxations with the learned potential PET-MAD, which propose the guest's sites, 3 runs (96 to 144 atoms): 78 to 275 s each on 16 vCPUs (AMD EPYC, Intel Xeon).", "r²SCAN relaxation, 15 runs (96 to 144 atoms): 84 to 428 s each on 8 vCPUs (AMD EPYC, AMD EPYC 9755, Intel Xeon).", "r²SCAN single point, with a search for lower electronic states, in the DFT code, 2 runs (96 atoms): 310 to 375 s each on 8 vCPUs (AMD EPYC).", "PBEsol stresses of the perfect crystal, for its lattice, in the DFT code (6 atoms): 51 s on 16 vCPUs (AMD EPYC).", "PBEsol single point, with a search for lower electronic states, in the DFT code, 2 runs (96 atoms): 158 to 205 s each on 8 vCPUs (AMD EPYC).", "RPBE stresses of the perfect crystal, for its lattice, in the DFT code (6 atoms): 49 s on 16 vCPUs (AMD EPYC).", "RPBE single point, with a search for lower electronic states, in the DFT code, 2 runs (96 atoms): 138 to 166 s each on 8 vCPUs (AMD EPYC, Intel Xeon).", "r²SCAN single point, with a search for lower electronic states, in the DFT code (144 atoms): 36 s on one H100.", "r²SCAN single point, with a search for lower electronic states, in the DFT code, 7 runs (144 atoms): 442 to 1,295 s each on 16 vCPUs (AMD EPYC, AMD EPYC 9755, Intel Xeon).", "PBEsol single point, with a search for lower electronic states, in the DFT code, 2 runs (144 atoms): 335 to 352 s each on 16 vCPUs (AMD EPYC, Intel Xeon).", "PBEsol single point, with a search for lower electronic states, in the DFT code (144 atoms): 15 s on one H200.", "RPBE single point, with a search for lower electronic states, in the DFT code, 2 runs (144 atoms): 381 to 502 s each on 16 vCPUs (AMD EPYC, Intel Xeon).", "RPBE single point, with a search for lower electronic states, in the DFT code (144 atoms): 18 s on one H200.", "r²SCAN single point, with a search for lower electronic states, in the DFT code (144 atoms): 44 s on one H200.", "PBEsol single point, with a search for lower electronic states, in the DFT code (144 atoms): 22 s on one H100.", "RPBE single point, with a search for lower electronic states, in the DFT code (144 atoms): 27 s on one H100."]}